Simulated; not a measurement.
{"formula": "Ba2Ag2HfSe5", "space_group": "C2/m", "property": "phonon spectrum", "method": {"name": "harmonic phonons by finite displacements in r²SCAN+rVV10", "program": "The DFT code for the forces and phonopy 4.13 for the interpolation, with our own scripts for the force constants and sums", "known_error": "In our tests of r²SCAN on insulators without moments, the highest optical frequency at Γ, without any longitudinal shift, was typically 1.3% from the measured one (91 crystals) and the entropy at 298 K 1.2% (62), with nine in ten within about 6 and 4%, but one soft polar mode was 30% too low."}, "notes": ["The force constants are from frozen waves at 6 distinct wavevectors, on a superlattice that is at least 8 Å across.", "The LO–TO splitting is from Born charges and ε∞ found by perturbation theory with r²SCAN.", "The optical frequencies at Γ are without the shift of the longitudinal modes.", "On a superlattice under 10 Å across the displacements may be off by 5% or more, since it has few of the long waves on which they rest.", "The sums over the modes are given whether or not the crystal survives to each temperature, and leave out anharmonicity and thermal expansion.", "An instability between the calculated wavevectors could be missed, as could a weak one to a uniform strain.", "The Debye temperature is that of a Debye spectrum with the same mean frequency, and can lie far from the usual one, which rests on the sound waves.", "The dispersion's lines are in the reciprocal axes of the conventional cell, and run from Γ up to the wave that doubles the primitive cell. A point with * is interpolated, which is least sure for the lowest branches, and can make a real mode imaginary. At ζ = 0 the longitudinal modes have their shift for that direction. On a superlattice under 10 Å across, a low mode with * can be off by half or more, as one was in our test of HfVGe.", "Wavevectors q are in the reciprocal axes of the conventional cell.", "The values leave out spin–orbit coupling.", "The remaining notes are on the crystal's structure and ground state.", "r²SCAN+rVV10 puts Cu's and Ag's filled d levels too high, so such a compound's gap is typically 0.6 to 1.1 eV too narrow, and can close."], "structure": {"cell": {"a": 13.475, "b": 4.13, "c": 10.857, "beta": 119.36}, "sites": [["Ag", "4i", 0.3406, 0, 0.5734], ["Ba", "4i", 0.1528, 0, 0.7421], ["Hf", "2a", 0, 0, 0], ["Se", "2d", 0, 0.5, 0.5], ["Se", "4i", 0.1587, 0, 0.272], ["Se", "4i", 0.3917, 0, 0.0482]], "relaxed_in": "r²SCAN+rVV10", "starting_structure": "a calculated one, made by putting other elements into a structure from the Materials Project or the Crystallography Open Database and relaxing it with the learned potential PET-OMat"}, "values": {"has_imaginary_modes": false, "highest_frequency_cm-1": 212, "optical_frequencies_at_gamma_cm-1": [22, 41, 51, 56, 59, 62, 69, 86, 87, 93, 94, 101, 105, 116, 118, 130, 133, 134, 145, 145, 151, 154, 157, 168, 177, 184, 203], "highest_longitudinal_frequency_at_gamma_cm-1": 211, "frequencies_at_zone_boundary_cm-1": {"q = (1, 0, 0)": [23, 34, 34, 43, 43, 45, 48, 61, 61, 64, 83, 89, 95, 102, 107, 108, 112, 118, 127, 128, 142, 146, 147, 153, 155, 164, 168, 186, 198, 204], "q = (1/2, 1/2, 1/2)": [25, 39, 44, 51, 58, 60, 62, 69, 77, 79, 83, 92, 95, 112, 114, 116, 119, 121, 126, 142, 143, 147, 155, 157, 158, 171, 176, 177, 185, 198], "q = (0, 0, 1/2)": [28, 32, 33, 37, 46, 50, 52, 58, 62, 66, 79, 84, 89, 93, 98, 109, 111, 123, 130, 131, 143, 144, 148, 153, 161, 162, 178, 183, 203, 212], "q = (1, 0, 1/2)": [30, 33, 34, 41, 41, 43, 49, 60, 62, 63, 79, 79, 84, 106, 110, 110, 119, 125, 126, 133, 137, 144, 146, 155, 159, 162, 168, 183, 193, 200], "q = (1/2, 1/2, 0)": [32, 34, 46, 50, 60, 61, 65, 68, 72, 79, 88, 92, 92, 108, 112, 118, 119, 120, 134, 139, 144, 146, 154, 156, 165, 172, 173, 178, 183, 198]}, "dispersion_cm-1": {"(ζ, 0, 0)": {"ζ = 0": [0, 0, 0, 31, 41, 51, 56, 60, 62, 69, 86, 88, 93, 101, 103, 105, 118, 120, 133, 134, 138, 145, 145, 153, 154, 168, 177, 182, 198, 203], "ζ = 1/2*": [24, 26, 35, 41, 46, 47, 53, 55, 58, 64, 78, 84, 96, 105, 107, 108, 113, 121, 128, 130, 143, 144, 145, 154, 155, 164, 175, 182, 198, 204], "ζ = 1": [23, 34, 34, 43, 43, 45, 48, 61, 61, 64, 83, 89, 95, 102, 107, 108, 112, 118, 127, 128, 142, 146, 147, 153, 155, 164, 168, 186, 198, 204]}, "(0, ζ, 0)": {"ζ = 0": [0, 0, 0, 22, 48, 55, 56, 59, 62, 69, 86, 87, 93, 94, 105, 116, 118, 123, 130, 134, 145, 145, 151, 154, 157, 168, 177, 184, 190, 203], "ζ = 1/2*": [29, 35, 46, 50, 58, 61, 65, 67, 74, 78, 86, 92, 99, 105, 115, 116, 118, 122, 132, 138, 145, 147, 154, 156, 159, 172, 175, 177, 186, 199], "ζ = 1": [23, 34, 34, 43, 43, 45, 48, 61, 61, 64, 83, 89, 95, 102, 107, 108, 112, 118, 127, 128, 142, 146, 147, 153, 155, 164, 168, 186, 198, 204]}, "(0, 0, ζ)": {"ζ = 0": [0, 0, 0, 31, 41, 51, 56, 60, 62, 69, 86, 88, 93, 94, 101, 105, 116, 118, 133, 134, 136, 145, 145, 154, 157, 168, 177, 182, 203, 211], "ζ = 1/4*": [17, 20, 30, 36, 40, 51, 53, 54, 62, 76, 80, 82, 93, 97, 101, 105, 110, 122, 132, 132, 140, 144, 147, 153, 158, 165, 177, 182, 203, 212], "ζ = 1/2": [28, 32, 33, 37, 46, 50, 52, 58, 62, 66, 79, 84, 89, 93, 98, 109, 111, 123, 130, 131, 143, 144, 148, 153, 161, 162, 178, 183, 203, 212]}}, "density_of_states": {"bin_width_cm-1": 20, "percent_of_modes": [0, 8, 13, 11, 11, 13, 9, 16, 11, 6, 2]}, "mean_frequency_cm-1": 109, "mean_frequency_by_element_cm-1": {"Ag": 74, "Ba": 90, "Hf": 95, "Se": 134}, "debye_temperature_of_the_mean_frequency_K": 210, "widest_gap_cm-1": 0, "zero_point_energy_meV_per_atom": 20.4, "vibrational_free_energy_meV_per_atom": {"50 K": 19, "100 K": 11, "200 K": -17, "298 K": -58, "600 K": -227, "1000 K": -511}, "vibrational_entropy_J_per_K_mol_atoms": {"50 K": 8.2, "100 K": 19.6, "200 K": 34.9, "298 K": 44.4, "600 K": 61.6, "1000 K": 74.3}, "isochoric_heat_capacity_J_per_K_mol_atoms": {"50 K": 12.4, "100 K": 19.9, "200 K": 23.5, "298 K": 24.3, "600 K": 24.8, "1000 K": 24.9}, "isochoric_specific_heat_at_298_K_J_per_g_K": 0.228, "mean_on_site_force_constant_N_per_m": {"Ag": 46, "Ba": 76, "Hf": 117, "Se": 93}, "rms_displacement_along_one_axis_at_298_K_Å": {"Ag": 0.17, "Ba": 0.109, "Hf": 0.101, "Se": 0.107}, "rms_displacement_along_one_axis_at_0_K_Å": {"Ag": 0.054, "Ba": 0.04, "Hf": 0.036, "Se": 0.044}, "rms_displacement_by_axis_at_298_K_Å": {"Ag": {"a": 0.164, "b": 0.159, "c": 0.15}, "Ba": {"a": 0.128, "b": 0.093, "c": 0.108}, "Hf": {"a": 0.104, "b": 0.099, "c": 0.097}, "Se": {"a": 0.12, "b": 0.098, "c": 0.111}}}, "ground_state": {"method": "r²SCAN+rVV10", "program": "dft", "energy_above_hull_meV_per_atom": 30, "magnetic_order": "none"}, "notes_on_the_results": {"notes": ["The zone's boundary is listed only where a wave doubles the cell. The softest mode there has 42% of its kinetic energy on Ba, 40% on Se and 14% on Hf.", "The spectrum has no gap wider than 6 cm⁻¹."]}, "run_times": {"this_property": ["r²SCAN+rVV10 single point, 68 runs: from 35 s (10 atoms, 240 k-points) to 7.7 min (20 atoms, 120 k-points) on 4 vCPUs, summing to 3.7 h.", "r²SCAN+rVV10 single point, 15 runs: from 18 s (10 atoms, 240 k-points) to 85 s (20 atoms, 120 k-points) on 16 vCPUs (AMD EPYC), summing to 15 min.", "r²SCAN+rVV10 single point, 5 runs (20 atoms, 120 k-points): 4 to 5 s each on one H100 GPU, summing to 22 s.", "r²SCAN+rVV10 single point, 2 runs (20 atoms, 120 k-points): 2.1 to 4.6 min each on 4 vCPUs (Intel Xeon).", "r²SCAN DFPT permittivity and Born charges with their ground state (10 atoms, 108 k-points, 450-point k-mesh for the density and further k-points of its own for the field's response): 4.1 min on 16 vCPUs (AMD EPYC).", "phonopy, phonon spectrum and thermal properties from given force constants (10 atoms): 4 s on 4 vCPUs (AMD EPYC).", "phonopy, phonon density of states from given force constants (10 atoms): 2 s on 4 vCPUs (AMD EPYC).", "phonopy, phonon dispersion from given force constants (10 atoms): 2 s on 4 vCPUs (AMD EPYC).", "Together these used 20 vCPU-hours and 22 s of an H100."]}}